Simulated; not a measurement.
{"formula": "CdSe", "space_group": "P6_3mc", "property": "the elastic constants, and the bulk, shear and Young's moduli", "method": {"name": "small strains, starting from the crystal as relaxed in BLYP", "program": "our DFT code", "run_in": "BLYP", "as_run": ["Our DFT code strained the relaxed crystal, in BLYP."], "in_general": "The cell is strained slightly along each independent direction, its atoms are relaxed, and the elastic constants are read from the stresses, in the ground state's own method and magnetic order. The moduli are Hill's means for a dense polycrystal at 0 K. They say how a perfect crystal gives at first, and nothing of when it yields or breaks. Our DFT code, VASP or ABINIT gives the forces and stresses, and our own scripts fit the constants to them. Outside our DFT code they also relax the atoms, and they correct VASP's stress for its cutoff."}, "notes": ["Our DFT code strained the relaxed crystal, in BLYP."], "values": {"bulk_modulus_in_GPa": 38, "shear_modulus_in_GPa": 15, "Young's_modulus_in_GPa": 39}, "structure": {"cell": {"a": 4.466, "c": 7.306}, "sites": [["Cd", "2b", "1/3", "2/3", 0], ["Se", "2b", "1/3", "2/3", 0.3753]], "relaxed_in": "BLYP", "starting_structure": "a measured one from the Crystallography Open Database"}, "notes_on_the_results": {"notes": ["Elastic constants in GPa (atoms relaxed under strains of about 1%, x along a and y in the plane of a and b): C₁₁ = 59.1, C₁₂ = 30.8, C₁₃ = 24.2, C₃₃ = 67.2, C₄₄ = 12.8.", "A polycrystal, by Hill's mean: bulk modulus 38.2 GPa, shear modulus 14.8 GPa, Young's modulus 39.3 GPa, Poisson's ratio 0.33."]}, "run_times": {"this_calculation": ["Our DFT code, BLYP relaxation in a fixed cell for the elastic constants, 4 runs (4 atoms, 2,890 k-points, 3 steps): 11 s to 2.6 min each on 16 vCPUs (Intel Xeon), summing to 5.5 min."]}}